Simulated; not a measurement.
{"title": "Diffusion of Os through HfC, by Hf vacancies", "series": ["Guests in HfC, on the Hf site", "Os in conducting carbides, on a metal's site"], "method": "Plane-wave PAW DFT in our DFT code, in a neutral periodic cell of the ideal crystal, of fixed size, at 0 K, with no zero-point energy or spin–orbit coupling. The learned potentials PET-MAD-S 1.6 and PET-OMat-S 1.0 proposed starting structures, and give none of the values. r²SCAN relaxed them with quicker settings: a 2×2×2 k-mesh, a smearing of 0.2 eV, coarser grids, larger cores for a host's late metals, and plane waves that fade out around 390 eV. r²SCAN's energies are single points at those structures, on a 5×5×5 mesh (interpolated from a coarser one) with that cutoff at 570 eV and a search for lower electronic and magnetic states, and are extrapolated from a smearing of 0.1 eV to none. PBEsol, RPBE and optB86b-vdW gave single points on the coarse mesh, with spin only where r²SCAN has moments and with those structures stretched to each one's own lattice, and take r²SCAN's correction for the mesh.", "search": "As the barrier was high, each potential led a search of its own. In the one that is kept, the potential found 69 forms and tried 235 paths between them. Over both, r²SCAN made 88 relaxations, screened the saddles that could matter by single points, and made 56 climbing-image elastic bands, from bent starts. No saddle's vibrations were calculated. The search allows one vacancy, within 6.0 Å of the guest, and at most one host atom on a wrong site, so it leaves out clusters of vacancies. This is diffusion through the perfect lattice, while in a real film grain boundaries are often much faster.", "definitions": "The migration barrier is the highest saddle of the lowest path found on which the guest can travel without end, over the defect's lowest form. The pair has to travel as a whole, so the vacancy must also get round the guest, or leave it and come back. A binding energy is positive where the two attract. The activation energies are the highest saddle over the lone guest on its site, with and without the cost of making the vacancy, and hold at low temperature while few guests are paired. But where a vacancy costs less than the binding energy, most guests on these sites are paired in equilibrium, so the one with equilibrium vacancies counts from the pair, and equals the migration barrier. Clusters aren't allowed for. A guest that prefers another sort of site has to pay that difference too. A removed host atom goes to a reservoir at either of two limits. Each is where the host meets that pure element (hexagonal close-packed Hf; diamond) or, if that comes first, where the other element's vacancies cost nothing. Each method has its own limits, which are named as in r²SCAN. These are outer bounds, which ignore antisites, the host's other compounds and any that the guest would form. A relaxation volume is by how much the defect would swell a free crystal, and directions are on the conventional cell's three axes.", "known_errors": "Against measurements, the main method's activation energies with equilibrium vacancies, taken at a pure element's chemical potential or midway between the two and not at these records' narrower limits, were 51% off on average (2.25 eV, and at worst 101% too high, for Mo in MoSi₂) for 10 cases in TiC, ZrC, NbC, NiAl, MoSi₂, TiSi₂, CoSi₂ and TiN, and 9 were too high. That misses our mark for the values. The other functionals erred alike. The cell's size and the search's limits explain a part. The rest, which wasn't tested, is probably that real samples are off stoichiometry, and diffuse by clusters of defects or along boundaries. So diffusion in a real film may be many decades faster. The barrier wasn't checked apart from the other terms. In tests, a final mesh 1.6 times as dense moved 9 barriers by 0.01 eV on average (0.4% of their size, and 0.03 eV at most), and 21 vacancies' formation energies by 0.03 eV on average (1.4% of their size, and 0.13 eV at most). Cells of twice the size moved 14 barriers by 0.09 eV on average (3.0% of their size, and 0.39 eV at most), and 12 vacancies' formation energies by 0.07 eV on average (2.3% of their size, and 0.29 eV at most). VASP in our DFT code's place moved 7 barriers by 0.01 eV on average (0.3% of their size, and 0.02 eV at most), and 4 vacancies' formation energies by 0.01 eV on average (0.3% of their size, and 0.02 eV at most). The search can miss a lower path or form. Of 53 routes that a test searched again, twice as hard and with other potentials, 4 ended with a saddle or a resting form over 0.1 eV lower, and 2 with one that much higher, by up to 23% of the barrier. Binding energies are less sure in proportion. The denser mesh moved 7 of them by 0.03 eV on average (9% of their size, and 0.06 eV at most), and the larger cells moved 10 by 0.04 eV (10%, and 0.14 eV at most).", "host": {"name": "HfC", "structure": "rock salt", "space_group": "Fm-3m (225)", "r²SCAN lattice constants, Å": [4.641, 4.641, 4.641], "r²SCAN bulk modulus, GPa": 245, "supercell": "128 sites, at least 13.13 Å from their images", "formation energy, eV per atom": {"r²SCAN": -1.14, "PBEsol": -1.0, "RPBE": -0.97, "optB86b-vdW": -1.05}, "r²SCAN mean Bader charges, e": {"Hf": 2.07, "C": -2.07}, "r²SCAN chemical potentials, in eV from the pure elements'": {"Hf-rich (where C vacancies cost nothing)": {"Hf": -0.84, "C": -1.44}, "C-rich": {"Hf": -2.28, "C": 0.0}}}, "values": {"migration barrier, eV": {"r²SCAN": 5.12, "PBEsol": 6.07, "RPBE": 5.18, "optB86b-vdW": 5.19}, "vacancy's formation energy, eV": {"against pure Hf": {"r²SCAN": 9.13, "PBEsol": 9.0, "RPBE": 8.19, "optB86b-vdW": 9.04}, "Hf-rich (where C vacancies cost nothing)": {"r²SCAN": 8.29, "RPBE": 7.36, "optB86b-vdW": 8.36}, "C-rich": {"r²SCAN": 6.85, "RPBE": 6.24, "optB86b-vdW": 6.94}}, "activation energy with equilibrium vacancies, eV": {"Hf-rich (where C vacancies cost nothing)": {"r²SCAN": 12.24, "PBEsol": 12.38, "RPBE": 11.11, "optB86b-vdW": 12.18}, "C-rich": {"r²SCAN": 10.79, "PBEsol": 11.17, "RPBE": 9.99, "optB86b-vdW": 10.76}}, "the lone vacancy": "It rebuilds itself, which gains 0.72 eV in r²SCAN with the quicker settings. Empty or shared sites: Hf, C. An atom of C lies off the sites, 1.35 Å from an atom of C.", "binding energy of the lowest pair, eV": {"r²SCAN": 1.18}, "activation energy at a fixed concentration of vacancies, eV": {"r²SCAN": 3.94, "RPBE": 3.75, "optB86b-vdW": 3.82}, "the path's highest hop that moves the guest": {"in which": "the guest moves 2.71 Å", "its top over the lowest pair, eV": {"r²SCAN": 4.94, "PBEsol": 6.07, "RPBE": 5.06, "optB86b-vdW": 5.12}}, "directions": "That barrier is for travel in all three dimensions."}, "rates": {"about": "Each is log₁₀ of a rate in s⁻¹, as ν exp(−E/kT) with that functional's energy. ν is 3.4 THz, the frequency in a sine-shaped well of the limiting hop's r²SCAN height, length and mass. That leaves out the entropy and the number of equivalent hops, which can add two or more decades, and an error of 0.1 eV is 0.75 decades at 400 °C.", "one pair's passages over the highest saddle": {"100 °C": {"r²SCAN": -56.6, "PBEsol": -69.4, "RPBE": -57.4, "optB86b-vdW": -57.5}, "400 °C": {"r²SCAN": -25.8, "PBEsol": -32.9, "RPBE": -26.2, "optB86b-vdW": -26.3}, "800 °C": {"r²SCAN": -11.5, "PBEsol": -16.0, "RPBE": -11.8, "optB86b-vdW": -11.8}}}, "the lowest form, in r²SCAN": {"form": "The guest is on a site of Hf, 0.4 Å from its centre. Empty or shared sites: C (2.6 Å from the guest), C (2.6 Å from the guest), Hf (3.7 Å from the guest). An atom of C (4.3 Å from the guest) lies off the sites, 1.47 Å from an atom of C. An atom of C (4.3 Å from the guest) lies off the sites, 1.48 Å from an atom of C.", "guest's nearest atoms' distances, Å": {"C": [2.06, 2.06, 2.19, 2.19]}, "guest's Bader charge, e": 0.25, "guest's Bader volume, Å³": 20.3, "guest's moment, μB": 0.0, "relaxation volume, Å³": -8.1, "atoms around the guest (x y z from it, Å)": "C 0.27 2.04 0.00; C -2.05 -0.27 0.00; C 0.30 -0.31 2.14; C 0.31 -0.30 -2.15; Hf -2.06 2.05 0.00; Hf -2.03 -0.28 2.30; Hf 0.28 2.03 -2.30; Hf 0.29 2.04 2.31; Hf -2.04 -0.29 -2.31; Hf 2.62 2.12 0.00; Hf -2.12 -2.62 -0.01; Hf 2.60 -0.28 2.32; Hf 0.28 -2.60 -2.33"}, "the highest saddle, in r²SCAN": {"on a hop in which": "an atom of Hf moves 3.36 Å and an atom of C moves 1.51 Å", "guest's nearest atoms' distances, Å": {"C": [2.08, 2.16, 2.21, 2.29, 2.32, 2.43]}, "guest's Bader charge, e": 0.55, "guest's Bader volume, Å³": 16.4, "guest's moment, μB": 0.0, "relaxation volume, Å³": 0.6, "atoms around the guest (x y z from it, Å)": "C -0.01 2.07 0.17; C -0.01 -0.16 -2.16; C -0.02 -1.85 1.22; C 2.28 -0.16 0.16; C -2.30 -0.16 0.16; C -0.01 -2.43 0.04; Hf -0.01 2.15 -2.18; Hf 2.31 2.12 0.17; Hf 2.29 -0.18 -2.13; Hf -2.32 -0.18 -2.13; Hf -2.33 2.12 0.17; Hf -0.01 -2.52 -2.19; Hf -0.01 2.19 2.54; Hf 2.34 -2.49 0.20; Hf -2.37 -2.49 0.20"}, "path": {"about": "Energies here are r²SCAN's with the quicker settings, over form A, which is the lowest with the final ones. These hops can be repeated without end, and each round advances the guest by 1.64 Å along [1 0 -1] on average.", "forms": {"A": {"energy, eV": 0.0, "form": "The guest is on a site of Hf, 0.4 Å from its centre. Empty or shared sites: C (2.6 Å from the guest), C (2.6 Å from the guest), Hf (3.7 Å from the guest). An atom of C (4.3 Å from the guest) lies off the sites, 1.47 Å from an atom of C. An atom of C (4.3 Å from the guest) lies off the sites, 1.48 Å from an atom of C."}, "B": {"energy, eV": 0.47, "form": "The guest is on a site of Hf, 0.4 Å from its centre. Empty or shared sites: C (2.6 Å from the guest), C (2.6 Å from the guest), Hf (3.7 Å from the guest). An atom of C (4.2 Å from the guest) lies off the sites, 1.45 Å from an atom of C."}, "C": {"energy, eV": 0.92, "form": "The guest is on a site of Hf, 0.42 Å from its centre. Empty or shared sites: C (2.6 Å from the guest), C (2.6 Å from the guest), Hf (3.7 Å from the guest). An atom of C (3.4 Å from the guest) lies off the sites, 1.33 Å from an atom of C. An atom of C (3.4 Å from the guest) lies off the sites, 1.33 Å from an atom of C."}, "D": {"energy, eV": 0.21, "form": "The guest is on a site of Hf, 0.3 Å from its centre. Empty or shared sites: C (2.5 Å from the guest), Hf (3.6 Å from the guest). An atom of C (3.1 Å from the guest) lies off the sites, 1.35 Å from an atom of C."}, "E": {"energy, eV": 2.04, "form": "The guest is on a site of Hf, 0.55 Å from its centre. Empty or shared sites: C (2.7 Å from the guest), Hf (5.0 Å from the guest). An atom of C (2.0 Å from the guest) lies off the sites, 1.56 Å from an atom of C."}, "F": {"energy, eV": 1.35, "form": "The guest is on a site of Hf, 0.36 Å from its centre. Empty or shared sites: C (2.6 Å from the guest), Hf (3.6 Å from the guest). An atom of C (2.1 Å from the guest) lies off the sites, 1.34 Å from an atom of C."}, "G": {"energy, eV": 0.96, "form": "The guest is on a site of Hf, 0.29 Å from its centre. Empty site: Hf (3.0 Å from the guest)."}}, "hops": [{"from": "A", "to": "B", "in which": "an atom of C moves 1.28 Å", "top, eV": 0.67}, {"from": "B", "to": "C", "in which": "an atom of C moves 1.0 Å", "top, eV": 1.06}, {"from": "C", "to": "D", "in which": "an atom of C moves 1.85 Å", "top, eV": 1.56}, {"from": "D", "to": "E", "in which": "an atom of Hf moves 3.36 Å and an atom of C moves 1.51 Å", "top, eV": 5.18}, {"from": "E", "to": "D", "in which": "an atom of Hf moves 3.36 Å and an atom of C moves 1.51 Å", "top, eV": 5.18}, {"from": "D", "to": "F", "in which": "an atom of C moves 1.12 Å", "top, eV": 1.49}, {"from": "F", "to": "G", "in which": "an atom of C moves 1.73 Å", "top, eV": 3.23}, {"from": "G", "to": "G", "in which": "the guest moves 2.71 Å", "top, eV": 5.05}, {"from": "G", "to": "F", "in which": "an atom of C moves 1.73 Å", "top, eV": 3.23}, {"from": "F", "to": "D", "in which": "an atom of C moves 1.12 Å", "top, eV": 1.49}, {"from": "D", "to": "C", "in which": "an atom of C moves 1.85 Å", "top, eV": 1.56}, {"from": "C", "to": "B", "in which": "an atom of C moves 1.0 Å", "top, eV": 1.06}, {"from": "B", "to": "A", "in which": "an atom of C moves 1.28 Å", "top, eV": 0.67}]}, "run_times": ["r²SCAN relaxation of the perfect supercell, in our DFT code (128 atoms): 133 s on 16 vCPUs (AMD EPYC).", "r²SCAN single points at the full cutoff, on the fine mesh with a search for lower electronic states, and on the coarse mesh, in our DFT code, 7 runs (127 to 128 atoms): 48 to 108 s each on one H100.", "single points in PBEsol, RPBE, optB86b-vdW, in our DFT code, 4 runs (127 to 128 atoms): 12 to 34 s each on one H100.", "relaxations of a reference crystal or molecule in each functional, in our DFT code, 8 runs (2 to 8 atoms): 9 to 38 s each on 8 vCPUs (AMD EPYC, AMD EPYC 9755).", "a search for forms and paths with the learned potential PET-OMat-S 1.0, which only proposes structures (127 atoms): 3,145 s on 8 vCPUs (Intel Xeon).", "a stretch of the search for the lowest path, which is many r²SCAN relaxations and elastic bands, in our DFT code, 2 runs (127 atoms): 1,118 to 1,242 s each on one H100.", "a search for forms and paths with the learned potential PET-MAD-S 1.6, which only proposes structures (127 atoms): 4,108 s on 8 vCPUs (Intel Xeon).", "a search for single sites' forms with the learned potential PET-OMat-S 1.0, which only proposes structures, 2 runs (127 to 128 atoms): 66 to 692 s each on 4 vCPUs (AMD EPYC).", "r²SCAN relaxations of one site, in our DFT code, 2 runs (127 to 128 atoms): 499 to 1,408 s each on 8 vCPUs (AMD EPYC, AMD EPYC 9755)."]}